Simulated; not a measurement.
{"formula": "C12H12N2O4", "space_group": "P-1", "property": "band gap under pressure", "method": {"name": "r²SCAN+rVV10, from cells of slightly less and more volume with the shape and atoms relaxed, at 0 K", "program": "dft", "known_error": "In our tests of r²SCAN on nine mostly stiff crystals without moments, the gap's dE/d ln V was on average 1.0 eV from the measured one and its dE/dP 7 meV per GPa, though a soft crystal's error per GPa can be many times that."}, "notes": ["Its molecules, chains or layers are only weakly bound to one another, so the modulus, and any slope per GPa, is rough.", "The remaining notes are on the crystal's structure and ground state.", "In a crystal of molecules, the gap in r²SCAN+rVV10 was typically 35 to 45% narrower than by G₀W₀ in our tests."], "values": {"gap_slope_with_pressure_meV_per_GPa": -150, "gap_slope_with_log_volume_eV": 2.18, "least_direct_gap_slope_with_log_volume_eV": 2.35, "hydrostatic_bulk_modulus_GPa": 14.5}, "structure": {"cell": {"a": 6.908, "b": 8.915, "c": 9.662, "alpha": 74.6, "beta": 71.58, "gamma": 77.05}, "sites": [["C", "2i", 0.0491, 0.4341, 0.1867], ["C", "2i", 0.0704, 0.3123, 0.7063], ["C", "2i", 0.0696, 0.466, 0.7049], ["C", "2i", 0.2306, 0.0068, 0.1487], ["C", "2i", 0.247, 0.9742, 0.0128], ["C", "2i", 0.2794, 0.4094, 0.4922], ["C", "2i", 0.2867, 0.9322, 0.4022], ["C", "2i", 0.3147, 0.8948, 0.254], ["C", "2i", 0.3474, 0.8281, 0.9804], ["C", "2i", 0.3564, 0.7874, 0.8385], ["C", "2i", 0.4206, 0.7507, 0.2195], ["C", "2i", 0.4366, 0.7169, 0.0838], ["H", "2i", 0.0132, 0.775, 0.2112], ["H", "2i", 0.0545, 0.6137, 0.8498], ["H", "2i", 0.149, 0.3357, 0.2371], ["H", "2i", 0.1464, 0.5029, 0.0897], ["H", "2i", 0.1503, 0.1183, 0.1762], ["H", "2i", 0.1819, 0.0609, 0.931], ["H", "2i", 0.2261, 0.1782, 0.533], ["H", "2i", 0.2409, 0.637, 0.5363], ["H", "2i", 0.2908, 0.8674, 0.6498], ["H", "2i", 0.3876, 0.4164, 0.3826], ["H", "2i", 0.4918, 0.6652, 0.2992], ["H", "2i", 0.4853, 0.3964, 0.9412], ["O", "2i", 0.2485, 0.0733, 0.4109], ["O", "2i", 0.2803, 0.9043, 0.7453], ["O", "2i", 0.3031, 0.8159, 0.5107], ["O", "2i", 0.4236, 0.6544, 0.8145], ["N", "2i", 0.201, 0.2806, 0.5737], ["N", "2i", 0.2027, 0.5233, 0.5696]], "relaxed_in": "r²SCAN+rVV10", "starting_structure": "a measured one from the Crystallography Open Database"}, "ground_state": {"method": "r²SCAN+rVV10", "program": "dft", "energy_above_hull_meV_per_atom": 160, "band_gap_eV": 3.36, "magnetic_order": "none"}, "notes_on_the_results": {"notes": ["With 2% less and more volume (steps of 0.02 in ln V), and the shape and atoms relaxed, the pressure changes by +0.32 and −0.26 GPa, which is a bulk modulus of 14.5 GPa. Each 1% of volume changes a by 0.67%, b by 0.12% and c by 0.07%, and the angles too.", "The r²SCAN+rVV10 gap changes by −46 meV when squeezed and by +41 meV when stretched, so dE/d ln V is 2.18 eV and dE/dP is −150.3 meV per GPa.", "The least direct gap changes by −48 meV when squeezed and by +46 meV when stretched, so its dE/d ln V is 2.35 eV and its dE/dP is −161.9 meV per GPa.", "The remaining notes are on the crystal's structure and ground state.", "Its volume ends 7% smaller than in the measured structure from which it began. The calculation leaves out thermal and zero-point expansion."]}, "run_times": {"this_property": ["r²SCAN+rVV10 relaxation in a fixed cell, 11 runs (60 atoms, 90 k-points): from 51 s (1 step) to 3.3 min (10 steps) on 16 vCPUs (Intel Xeon), summing to 19 min.", "r²SCAN+rVV10 single point with band energies, 3 runs (60 atoms, 18 k-points): from 21 s (bands at 68 k-points) to 34 s (bands at 83 k-points) on 16 vCPUs (Intel Xeon), summing to 82 s.", "Together these used 5.5 vCPU-hours."]}}